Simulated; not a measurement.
{"formula": "Ac4AlTe3", "space_group": "Pm-3m", "property": "plasma frequency and Fermi velocity", "method": {"name": "r²SCAN+rVV10", "program": "The DFT code and BoltzTraP2 26.3.1", "known_error": "In our tests on 28 metals, its plasma frequencies missed the measured ones by 13% in the median and were mostly too high, most of all in the magnets Fe and FeSn, at 1.7 and 2.6 times the measured."}, "notes": ["BoltzTraP2 interpolated the bands from 204 irreducible k-points. The sums over the Fermi surface are at 300 K, without spin–orbit coupling. The plasma frequency is Drude's, unscreened. All electrons are taken to have one mean free path λ, which isn't calculated. Correlations that make electrons heavier are left out."], "values": {"plasma_frequency_eV": 2.78, "rms_fermi_velocity_1e5_m_per_s": 6.53, "resistivity_times_mean_free_path_1e-16_ohm_m2": 43.0}, "structure": {"cell": {"a": 6.684}, "sites": [["Al", "1a", 0, 0, 0], ["Ac", "1b", 0.5, 0.5, 0.5], ["Ac", "3d", 0.5, 0, 0], ["Te", "3c", 0, 0.5, 0.5]], "relaxed_in": "r²SCAN+rVV10", "starting_structure": "a calculated one from the Alexandria database"}, "ground_state": {"method": "r²SCAN+rVV10", "program": "dft", "energy_above_hull_meV_per_atom": 20, "magnetic_order": "none"}, "notes_on_the_results": {"notes": ["On their own k-mesh, these sums have 0.26 states per eV and atom at the Fermi level."]}, "run_times": {"this_property": ["r²SCAN+rVV10 single point with band energies, 2 runs (8 atoms, 256 k-points): 45 s (bands at 19 k-points) and 60 s (bands at 40 k-points) on 4 vCPUs (Intel Xeon).", "r²SCAN+rVV10 single point with band energies, 5 runs (8 atoms, 256 k-points): from 20 s (bands at 85 k-points) to 46 s (bands at 320 k-points) on 16 vCPUs (Intel Xeon), summing to 3.0 min.", "BoltzTraP2, band interpolation and Boltzmann transport, 4 runs (8 atoms, 4 bands): from 6 s (19 irreducible k-points) to 6 s (204 irreducible k-points) on 4 vCPUs (AMD EPYC), summing to 24 s.", "Together these used 57 vCPU-minutes."]}}